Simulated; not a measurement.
{"material": "amorphous Si₆₂C₃₈ at 2.280 g/cm³", "nominal_atomic_percent": {"C": 38.0, "Si": 62.0}, "how_its_cells_were_made": "Learned potentials (NEPs) cooled 6 melts of about 100 atoms (starting temperature 3100 to 3700 K) at 7 to 510 K/ps, at the stated density. Of several coolings of each, the amorphous one of lowest energy was annealed by the learned potential PET-MAD. The amorphous ones were 6 from the NEP fitted to PBEsol. VASP, in r²SCAN+rVV10 without spin, then relaxed each glass's atoms at 0 K. Springs hindered gas molecules from forming while it was hot. The density is an input. So fast a quench leaves far more dangling bonds than a real film has, and the composition may really crystallise or unmix.", "cell": "Number 1 of 5. One cell's values scatter about the glass's.", "atoms_in_the_cell": {"C": 38, "Si": 62}, "structure": {"method": "A learned potential's quench, last relaxed in r²SCAN+rVV10 by our DFT code.", "cubic_cell_side_angstrom": 11.698, "positions_angstrom": {"C": [[8.18, 9.12, 0.47], [1.73, 6.2, 1.96], [4.45, 0.74, 1.07], [10.95, 9.75, 10.55], [8.34, 6.0, 5.42], [11.31, 6.8, 5.24], [9.31, 6.89, 9.98], [0.05, 8.49, 3.02], [7.07, 8.85, 6.01], [10.21, 1.2, 9.94], [8.72, 7.87, 3.38], [6.57, 11.18, 2.35], [3.47, 4.53, 3.39], [9.64, 10.84, 2.66], [7.93, 6.11, 0.84], [8.14, 0.02, 5.06], [11.63, 8.52, 7.9], [0.82, 3.19, 10.78], [11.42, 11.2, 7.53], [2.69, 7.37, 4.76], [11.1, 0.96, 0.92], [10.37, 5.33, 2.8], [1.45, 9.69, 5.66], [8.57, 9.91, 8.14], [9.29, 2.37, 3.0], [10.15, 9.6, 5.42], [2.05, 4.67, 6.18], [3.23, 3.67, 0.68], [10.9, 6.84, 0.55], [10.55, 3.86, 5.48], [8.01, 0.91, 0.55], [9.72, 3.86, 8.95], [0.14, 5.45, 8.0], [9.56, 3.63, 0.09], [0.69, 3.1, 2.55], [5.97, 2.58, 2.81], [11.53, 0.5, 4.17], [2.91, 5.12, 9.29]], "Si": [[9.7, 5.37, 0.98], [2.07, 4.33, 2.13], [2.76, 9.92, 9.45], [6.49, 11.5, 4.24], [10.73, 3.61, 3.5], [11.26, 0.0, 10.97], [2.2, 4.57, 10.94], [0.9, 8.05, 4.66], [7.66, 3.38, 3.36], [5.09, 10.6, 1.26], [3.04, 1.68, 0.29], [7.65, 10.82, 9.47], [7.47, 8.31, 7.82], [6.78, 5.27, 2.08], [3.22, 10.02, 2.64], [6.53, 9.41, 11.11], [4.95, 1.72, 4.24], [1.34, 1.79, 3.8], [9.86, 8.19, 11.22], [5.59, 9.49, 5.07], [7.75, 7.77, 1.73], [10.7, 3.08, 10.37], [3.18, 9.21, 4.87], [10.97, 1.2, 8.19], [1.1, 6.63, 0.07], [1.73, 4.33, 8.05], [9.98, 9.23, 3.57], [1.07, 9.05, 11.02], [3.23, 6.42, 3.23], [1.25, 2.27, 9.06], [8.48, 10.25, 6.07], [7.39, 7.48, 4.71], [1.21, 9.92, 7.58], [11.36, 11.46, 2.32], [3.94, 6.44, 8.64], [10.5, 9.84, 8.64], [11.64, 6.75, 2.27], [0.8, 2.17, 0.84], [1.04, 9.63, 1.78], [9.46, 2.02, 1.16], [9.7, 6.4, 4.15], [9.48, 0.63, 3.92], [5.63, 7.37, 3.0], [8.32, 1.21, 10.37], [8.52, 4.13, 5.49], [6.27, 1.18, 1.56], [2.96, 3.47, 4.89], [2.01, 0.37, 10.18], [8.29, 3.71, 10.25], [8.22, 10.85, 1.45], [3.38, 0.67, 2.81], [10.1, 5.66, 8.76], [6.04, 7.51, 9.61], [2.76, 6.45, 6.41], [0.08, 5.16, 6.08], [11.59, 10.85, 5.58], [0.99, 7.06, 7.92], [10.53, 8.05, 6.43], [7.75, 6.1, 10.62], [8.83, 6.64, 7.12], [4.73, 3.96, 2.04], [9.78, 3.0, 7.16]]}}, "density": {"method": "It's an input.", "g_per_cm3": 2.28}, "pressure": {"method": "The static pressure at that density, in r²SCAN+rVV10 by our DFT code.", "known_error": "It was within 1.5 GPa of VASP's in 19 films. It depends on the quench, and isn't a prediction of a deposited film's stress.", "gpa": -7.9}, "thermal_conductivity": {"method": "Calculated by the harmonic theory of Allen and Feldman, in r²SCAN+rVV10 without spin, by our plane-wave PAW DFT code. That relaxed the cell's atoms again at its volume, to 0.003 eV/Å, and found its force constants by perturbation theory, at 500 eV and the k-point (¼, ¼, ¼). They were interpolated to 4×4×4 wavevectors. The long-ranged forces of the Born charges are left out in this cell, where the filled and empty levels at that k-point, which may be a defect's, lie within 0.5 eV, and the levels there are smeared by 0.05 eV. A mode's diffusivity sums its couplings to the others by the heat flux, and we gave that sum's delta function a Gaussian's standard deviation of 1.4 meV, which is four spacings of the lower half of the modes. The modes have Bose–Einstein statistics, and the structure is frozen at every temperature. Anharmonicity, the long free paths of sound waves, any electrons' heat and a film's interfaces are left out.", "known_error": "It failed its check, and can read far too low. For 17 films of silicon nitride, silicon and carbon at room temperature, it gave a median 0.7 of the measured value, and 0.4 to 1.0 for eight in ten. It told them apart no better than one constant does. Hydrogenated silicon came out at a third of the measured value, and a bulk diamond-like carbon at under a tenth. Three carbon films read 0.8 to 1.5 at room temperature, and 0.4 to 0.9 at 100 K.", "cautions": ["Some of these results are doubtful; see the notes after them."], "at_300_k_w_per_m_k": 0.807, "along_x_y_and_z_at_300_k_w_per_m_k": [0.663, 0.928, 0.829], "by_temperature_w_per_m_k": {"100 K": 0.377, "150 K": 0.561, "200 K": 0.68, "250 K": 0.756, "300 K": 0.807, "400 K": 0.866, "500 K": 0.898, "600 K": 0.916}, "notes_on_the_results": {"cautions": ["In this cell, halving or doubling the Gaussian changes the value at 100 K by 16%."]}}, "notes_on_the_results": {"remarks": ["At this density 1 of the 6 melts ended with a large hole, or with no network that runs through the cell in all three directions, and is left out.", "The cells that count have small voids, as 5% of their volume lies over 2.5 Å from any atom."]}, "run_times": ["r²SCAN+rVV10 relaxation, perturbation theory and Allen–Feldman sums in our DFT code (100 atoms): 561 s on 16 vCPUs (AMD EPYC)."]}